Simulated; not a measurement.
{"formula": "Al4(P2S6)3", "space_group": "C2", "property": "phonon spectrum", "method": {"name": "harmonic phonons by finite displacements in r²SCAN+rVV10", "program": "The DFT code for the forces and phonopy 4.13 for the interpolation, with our own scripts for the force constants and sums", "known_error": "In our tests of r²SCAN on insulators without moments, the highest optical frequency at Γ, without any longitudinal shift, was typically 1.3% from the measured one (91 crystals) and the entropy at 298 K 1.2% (62), with nine in ten within about 6 and 4%, but one soft polar mode was 30% too low."}, "notes": ["The force constants are from frozen waves at 6 distinct wavevectors, on a superlattice that is at least 13 Å across.", "The LO–TO splitting is from Born charges and ε∞ found by perturbation theory with r²SCAN.", "The sums over the modes are given whether or not the crystal survives to each temperature, and leave out anharmonicity and thermal expansion.", "An instability between the calculated wavevectors could be missed, as could a weak one to a uniform strain.", "The Debye temperature is that of a Debye spectrum with the same mean frequency, and can lie far from the usual one, which rests on the sound waves.", "The dispersion's lines are in the reciprocal axes of the conventional cell, and run from Γ up to the wave that doubles the primitive cell. A point with * is interpolated, which is least sure for the lowest branches, and can make a real mode imaginary. At ζ = 0 the longitudinal modes have their shift for that direction.", "Wavevectors q are in the reciprocal axes of the conventional cell.", "The remaining notes are on the crystal's structure and ground state.", "The gap in r²SCAN+rVV10 is typically 20 to 30% too narrow, by our tests."], "structure": {"cell": {"a": 17.579, "b": 10.152, "c": 6.72, "beta": 106.93}, "sites": [["Al", "2a", 0, 0, 0], ["Al", "2a", 0, 0.3489, 0], ["Al", "4c", 0.1741, 0.5222, 0.0011], ["P", "4c", 0.015, 0.6827, 0.1686], ["P", "4c", 0.1462, 0.1757, 0.8327], ["P", "4c", 0.1881, 0.1874, 0.1693], ["S", "4c", 0.08, 0.8466, 0.2535], ["S", "4c", 0.0773, 0.0158, 0.7556], ["S", "4c", 0.0784, 0.1773, 0.2327], ["S", "4c", 0.0853, 0.5127, 0.2326], ["S", "4c", 0.087, 0.6712, 0.7557], ["S", "4c", 0.0859, 0.3555, 0.7675], ["S", "4c", 0.246, 0.3584, 0.2469], ["S", "4c", 0.2467, 0.1782, 0.7478], ["S", "4c", 0.2485, 0.5214, 0.7483]], "relaxed_in": "r²SCAN+rVV10", "starting_structure": "a calculated one from the Materials Project"}, "values": {"has_imaginary_modes": false, "highest_frequency_cm-1": 639, "optical_frequencies_at_gamma_cm-1": [87, 91, 93, 95, 116, 122, 123, 128, 130, 131, 133, 136, 136, 142, 143, 144, 149, 164, 165, 165, 168, 176, 178, 179, 195, 204, 214, 216, 223, 223, 231, 233, 235, 244, 244, 246, 246, 247, 255, 256, 267, 267, 270, 270, 271, 277, 281, 283, 284, 288, 288, 305, 305, 308, 327, 343, 343, 352, 352, 384, 384, 388, 390, 447, 447, 459, 526, 527, 542, 548, 555, 555, 598, 599, 602, 615, 618, 619, 635, 636, 638], "frequencies_at_zone_boundary_cm-1": {"q = (0, 0, 1/2)": [29, 31, 64, 91, 92, 93, 95, 116, 121, 121, 128, 129, 130, 131, 138, 138, 141, 142, 143, 149, 161, 161, 162, 168, 176, 177, 178, 193, 203, 214, 215, 221, 223, 231, 231, 233, 242, 244, 246, 246, 246, 256, 258, 265, 265, 267, 271, 271, 278, 282, 283, 284, 289, 289, 303, 306, 308, 328, 342, 342, 351, 352, 383, 385, 391, 395, 448, 448, 472, 528, 528, 540, 551, 553, 556, 597, 600, 603, 617, 621, 622, 630, 632, 636], "q = (1/2, 1/2, 0)": [47, 49, 73, 73, 80, 103, 104, 109, 111, 121, 123, 131, 134, 136, 141, 143, 147, 150, 153, 158, 162, 164, 166, 171, 176, 180, 188, 203, 206, 208, 210, 220, 221, 223, 227, 231, 233, 236, 240, 247, 251, 257, 258, 259, 261, 270, 273, 274, 278, 282, 290, 291, 298, 302, 315, 317, 324, 326, 333, 338, 355, 362, 367, 386, 388, 388, 443, 446, 448, 528, 535, 539, 551, 556, 559, 600, 603, 604, 612, 621, 625, 634, 635, 635], "q = (1, 0, 0)": [47, 52, 70, 72, 79, 102, 105, 109, 114, 120, 124, 133, 133, 138, 141, 143, 145, 152, 152, 157, 162, 163, 167, 171, 175, 181, 189, 203, 206, 208, 209, 220, 221, 226, 227, 231, 233, 236, 241, 245, 249, 256, 257, 259, 261, 269, 273, 274, 279, 283, 289, 289, 298, 300, 315, 317, 328, 328, 333, 338, 353, 363, 369, 386, 388, 388, 443, 447, 449, 528, 535, 538, 551, 556, 559, 600, 602, 603, 612, 619, 627, 633, 633, 636], "q = (1, 0, 1/2)": [65, 70, 77, 79, 89, 102, 105, 107, 112, 120, 120, 130, 132, 135, 139, 143, 149, 150, 151, 158, 161, 161, 163, 170, 176, 178, 188, 203, 204, 208, 208, 219, 220, 223, 226, 232, 234, 234, 239, 248, 252, 255, 258, 258, 261, 270, 271, 272, 278, 282, 288, 291, 297, 302, 316, 317, 318, 326, 327, 335, 352, 364, 371, 385, 387, 389, 445, 448, 451, 529, 533, 536, 554, 557, 559, 600, 603, 605, 614, 621, 626, 627, 629, 630], "q = (1/2, 1/2, 1/2)": [67, 70, 75, 77, 86, 104, 106, 110, 111, 117, 123, 131, 133, 137, 140, 141, 148, 150, 152, 158, 159, 160, 164, 170, 175, 178, 187, 202, 206, 207, 209, 218, 220, 224, 227, 231, 233, 236, 239, 247, 252, 254, 258, 259, 260, 269, 270, 273, 279, 283, 288, 290, 298, 303, 313, 314, 317, 327, 328, 336, 351, 366, 373, 385, 387, 389, 445, 448, 452, 528, 534, 536, 553, 557, 559, 599, 604, 604, 614, 621, 625, 627, 630, 632]}, "dispersion_cm-1": {"(ζ, 0, 0)": {"ζ = 0": [0, 0, 0, 87, 91, 93, 95, 116, 122, 123, 128, 130, 132, 133, 136, 137, 143, 144, 144, 149, 164, 165, 165, 168, 177, 178, 179, 195, 204, 214, 216, 223, 224, 231, 233, 235, 244, 245, 246, 247, 252, 255, 256, 267, 267, 270, 271, 271, 277, 283, 284, 288, 288, 294, 305, 308, 327, 331, 343, 343, 352, 357, 384, 386, 389, 390, 447, 447, 459, 527, 534, 542, 548, 555, 558, 598, 602, 604, 615, 618, 632, 635, 637, 638], "ζ = 1/2*": [22, 38, 64, 75, 79, 97, 101, 107, 116, 119, 126, 131, 135, 137, 138, 142, 145, 147, 152, 158, 161, 163, 167, 169, 174, 179, 180, 198, 204, 214, 218, 222, 224, 227, 229, 233, 237, 238, 243, 247, 249, 256, 257, 263, 264, 266, 273, 273, 280, 284, 287, 290, 293, 298, 308, 312, 323, 330, 339, 341, 356, 358, 380, 386, 386, 390, 445, 447, 454, 528, 534, 541, 549, 556, 558, 599, 602, 603, 613, 618, 631, 632, 635, 638], "ζ = 1": [47, 52, 70, 72, 79, 102, 105, 109, 114, 120, 124, 133, 133, 138, 141, 143, 145, 152, 152, 157, 162, 163, 167, 171, 175, 181, 189, 203, 206, 208, 209, 220, 221, 226, 227, 231, 233, 236, 241, 245, 249, 256, 257, 259, 261, 269, 273, 274, 279, 283, 289, 289, 298, 300, 315, 317, 328, 328, 333, 338, 353, 363, 369, 386, 388, 388, 443, 447, 449, 528, 535, 538, 551, 556, 559, 600, 602, 603, 612, 619, 627, 633, 633, 636]}, "(0, ζ, 0)": {"ζ = 0": [0, 0, 0, 87, 91, 93, 96, 116, 122, 123, 128, 130, 131, 133, 137, 137, 142, 143, 146, 149, 164, 165, 165, 168, 176, 178, 179, 195, 204, 214, 216, 223, 224, 231, 233, 235, 244, 244, 246, 247, 254, 255, 256, 267, 267, 270, 271, 271, 277, 281, 284, 288, 288, 296, 305, 308, 327, 331, 343, 343, 352, 358, 384, 386, 388, 390, 447, 447, 459, 526, 533, 542, 548, 555, 559, 599, 600, 604, 615, 619, 634, 635, 637, 638], "ζ = 1/2*": [39, 63, 66, 69, 86, 96, 108, 109, 114, 119, 127, 131, 131, 133, 142, 144, 149, 151, 155, 156, 158, 164, 166, 167, 177, 184, 185, 203, 204, 211, 212, 220, 221, 225, 227, 230, 232, 235, 242, 246, 248, 256, 257, 261, 262, 269, 273, 274, 285, 286, 288, 288, 297, 298, 313, 319, 325, 327, 335, 339, 356, 359, 368, 387, 387, 389, 444, 445, 447, 530, 533, 539, 551, 557, 558, 600, 602, 604, 614, 619, 625, 634, 635, 635], "ζ = 1": [47, 52, 70, 72, 79, 102, 105, 109, 114, 120, 124, 133, 133, 138, 141, 143, 145, 152, 152, 157, 162, 163, 167, 171, 175, 181, 189, 203, 206, 208, 209, 220, 221, 226, 227, 231, 233, 236, 241, 245, 249, 256, 257, 259, 261, 269, 273, 274, 279, 283, 289, 289, 298, 300, 315, 317, 328, 328, 333, 338, 353, 363, 369, 386, 388, 388, 443, 447, 449, 528, 535, 538, 551, 556, 559, 600, 602, 603, 612, 619, 627, 633, 633, 636]}, "(0, 0, ζ)": {"ζ = 0": [0, 0, 0, 87, 91, 93, 95, 116, 122, 123, 128, 130, 131, 133, 136, 137, 142, 143, 144, 149, 164, 165, 165, 168, 176, 178, 179, 195, 204, 214, 216, 223, 223, 231, 233, 235, 244, 244, 246, 246, 247, 255, 256, 267, 267, 270, 271, 271, 277, 281, 283, 284, 288, 288, 305, 305, 308, 327, 343, 343, 352, 352, 384, 385, 390, 395, 447, 447, 472, 526, 527, 542, 550, 555, 555, 598, 599, 602, 615, 618, 619, 635, 637, 638], "ζ = 1/4*": [19, 22, 45, 88, 89, 95, 97, 116, 121, 123, 128, 129, 130, 132, 137, 137, 141, 142, 144, 149, 160, 163, 164, 169, 176, 177, 179, 194, 203, 215, 215, 222, 223, 231, 232, 233, 243, 244, 245, 246, 247, 256, 257, 265, 268, 269, 270, 271, 277, 282, 282, 284, 288, 289, 304, 306, 308, 328, 342, 343, 348, 355, 384, 385, 391, 395, 447, 448, 472, 527, 528, 541, 551, 554, 555, 598, 600, 603, 615, 619, 622, 632, 633, 638], "ζ = 1/2": [29, 31, 64, 91, 92, 93, 95, 116, 121, 121, 128, 129, 130, 131, 138, 138, 141, 142, 143, 149, 161, 161, 162, 168, 176, 177, 178, 193, 203, 214, 215, 221, 223, 231, 231, 233, 242, 244, 246, 246, 246, 256, 258, 265, 265, 267, 271, 271, 278, 282, 283, 284, 289, 289, 303, 306, 308, 328, 342, 342, 351, 352, 383, 385, 391, 395, 448, 448, 472, 528, 528, 540, 551, 553, 556, 597, 600, 603, 617, 621, 622, 630, 632, 636]}}, "density_of_states": {"bin_width_cm-1": 40, "percent_of_modes": [1, 4, 7, 13, 8, 12, 12, 10, 6, 5, 0, 4, 0, 7, 1, 10]}, "mean_frequency_cm-1": 293, "mean_frequency_by_element_cm-1": {"Al": 260, "P": 418, "S": 258}, "debye_temperature_of_the_mean_frequency_K": 562, "widest_gap_cm-1": 54, "branch_groups": [{"branches": 66, "range_cm-1": [0, 395], "kinetic_energy_percent": {"S": 71, "Al": 18, "P": 11}}, {"branches": 3, "range_cm-1": [443, 472], "kinetic_energy_percent": {"S": 63, "P": 29}}, {"branches": 6, "range_cm-1": [526, 560], "kinetic_energy_percent": {"P": 63, "S": 35}}, {"branches": 3, "range_cm-1": [597, 605], "kinetic_energy_percent": {"P": 73, "S": 26}}, {"branches": 6, "range_cm-1": [612, 639], "kinetic_energy_percent": {"P": 61, "S": 37}}], "zero_point_energy_meV_per_atom": 54.5, "vibrational_free_energy_meV_per_atom": {"50 K": 54, "100 K": 52, "200 K": 41, "298 K": 22, "600 K": -77, "1000 K": -265}, "vibrational_entropy_J_per_K_mol_atoms": {"50 K": 1.5, "100 K": 5.9, "200 K": 15.4, "298 K": 23.0, "600 K": 38.7, "1000 K": 51.0}, "isochoric_heat_capacity_J_per_K_mol_atoms": {"50 K": 3.4, "100 K": 9.8, "200 K": 17.3, "298 K": 20.7, "600 K": 23.7, "1000 K": 24.5}, "isochoric_specific_heat_at_298_K_J_per_g_K": 0.664, "mean_on_site_force_constant_N_per_m": {"Al": 123, "P": 392, "S": 164}, "rms_displacement_along_one_axis_at_298_K_Å": {"Al": 0.103, "P": 0.092, "S": 0.105}, "rms_displacement_along_one_axis_at_0_K_Å": {"Al": 0.055, "P": 0.046, "S": 0.053}, "rms_displacement_by_axis_at_298_K_Å": {"Al": {"a": 0.092, "b": 0.094, "c": 0.119}, "P": {"a": 0.082, "b": 0.084, "c": 0.105}, "S": {"a": 0.096, "b": 0.097, "c": 0.118}}}, "ground_state": {"method": "r²SCAN+rVV10", "program": "dft", "energy_above_hull_meV_per_atom": 0, "magnetic_order": "none"}, "notes_on_the_results": {"notes": ["The optical frequencies at Γ are without the shift of the longitudinal modes, which takes none above the highest.", "The zone's boundary is listed only where a wave doubles the cell. The softest mode there has 66% of its kinetic energy on S, 21% on P and 13% on Al, and moves the atoms mostly along b."]}, "run_times": {"this_property": ["r²SCAN+rVV10 single point, 387 runs: from 12 s (28 atoms, 48 k-points) to 2.9 min (56 atoms, 24 k-points) on 16 vCPUs (AMD EPYC), summing to 4.0 h.", "r²SCAN DFPT permittivity and Born charges with their ground state (28 atoms, 32 k-points, further k-points of its own for the field's response): 67 s on 16 vCPUs (AMD EPYC).", "phonopy, phonon spectrum and thermal properties from given force constants (28 atoms): 7 s on 4 vCPUs (AMD EPYC).", "phonopy, phonon density of states from given force constants (28 atoms): 3 s on 4 vCPUs (AMD EPYC).", "phonopy, phonon dispersion from given force constants (28 atoms): 1 s on 4 vCPUs (AMD EPYC).", "Together these used 64 vCPU-hours."]}}